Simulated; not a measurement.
{"formula": "Cu2ZrTeSe2", "space_group": "C2/m", "property": "electric field gradients and quadrupole couplings", "method": {"name": "r²SCAN", "program": "dft", "known_error": "In our tests on 74 crystals, 83 quadrupole couplings of various elements lay typically 10% from the measured ones, and within 25% four times in five, though small ones can be far off."}, "notes": ["The gradients are for atoms at rest. Vzz is the tensor's principal value of largest size. A coupling is the size of eQVzz/h, for the isotope's tabulated quadrupole moment Q (Stone, IAEA, INDC(NDS)-0833, 2021). A site's number counts its element's sites in the structure's order.", "Spin–orbit coupling is left out, which can move the gradients at and beside Te. In our tests it moved some heavy elements' by next to nothing, and Bi's in Bi₂Se₃ by over half.", "The remaining notes are on the crystal's structure and ground state.", "r²SCAN puts Cu's and Ag's filled d levels too high, so such a compound's gap is typically 0.6 to 1.1 eV too narrow, and can close."], "caution": "Some of these results are doubtful; see the notes after them.", "structure": {"cell": {"a": 19.928, "b": 3.979, "c": 7.238, "beta": 100.6}, "sites": [["Cu", "4i", 0.0475, 0, 0.1553], ["Cu", "4i", 0.2877, 0, 0.5779], ["Zr", "4i", 0.3598, 0, 0.9583], ["Te", "4i", 0.2505, 0, 0.2188], ["Se", "4i", 0.077, 0, 0.8388], ["Se", "4i", 0.4124, 0, 0.662]], "relaxed_in": "r²SCAN", "starting_structure": "a calculated one from the Open Quantum Materials Database"}, "values": {"sites": {"Cu1": {"Vzz_1e21_V_per_m2": 3.12, "asymmetry": 0.39, "Vzz_axis": "at 79° to its shortest bond (to Se)", "isotope": "63Cu", "quadrupole_coupling_size_MHz": 16.6, "highest_NQR_line_MHz": 8.49}, "Cu2": {"Vzz_1e21_V_per_m2": 2.57, "asymmetry": 0.94, "Vzz_axis": "at 81° to its shortest bond (to Se)", "isotope": "63Cu", "quadrupole_coupling_size_MHz": 13.7, "highest_NQR_line_MHz": 7.76}, "Zr": {"Vzz_1e21_V_per_m2": -4.41, "asymmetry": 0.64, "isotope": "91Zr", "quadrupole_coupling_size_MHz": 18.8, "highest_NQR_line_MHz": 5.27}, "Te": {"Vzz_1e21_V_per_m2": -12.3, "asymmetry": 0.32}, "Se1": {"Vzz_1e21_V_per_m2": 11.4, "asymmetry": 0.7}, "Se2": {"Vzz_1e21_V_per_m2": -14.8, "asymmetry": 0.2}}}, "ground_state": {"method": "r²SCAN", "program": "dft", "energy_above_hull_meV_per_atom": 24, "magnetic_order": "none"}, "notes_on_the_results": {"notes": ["By Löwdin's projections, Cu1's d orbitals hold 9.75 electrons, and dxy + dx²−y² − (dxz + dyz)/2 − dz² is +0.06, with z along the axis of Vzz; Cu2's d orbitals hold 9.80 electrons, and dxy + dx²−y² − (dxz + dyz)/2 − dz² is +0.05, with z along the axis of Vzz. These counts move charge from anions to cations, so they compare only between sites with like neighbours, and to about 0.03 electron. A positive imbalance makes Vzz more positive, but uneven p orbitals, which aren't counted, often outweigh it.", "Where the asymmetry is near 1, Vzz's sign and axis say little."]}, "run_times": {"this_property": ["r²SCAN single point with electric field gradients (12 atoms, 150 k-points): 40 s on 4 vCPUs (AMD EPYC).", "r²SCAN single point (12 atoms, 150 k-points): 51 s on 4 vCPUs (AMD EPYC).", "Together these used 6.1 vCPU-minutes."]}}